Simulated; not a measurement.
{"formula": "Fe3Ge", "space_group": "Pm-3m", "property": "surface energy and work function", "of": {"face": "(1 1 0)", "terminations": ["2 Fe, with FeGe at 1.29 Å beneath it as cut", "FeGe, with 2 Fe at 1.30 Å beneath it as cut"]}, "method": {"name": "r²SCAN on a slab", "program": "dft", "known_error": "In our r²SCAN tests on four faces of Fe and Ni, work functions were 0.25 to 1.0 eV too low, and Fe's mean surface energy matched measurement; other magnets' are untested."}, "notes": ["The slab was started in the crystal's magnetic order, and no other was tried at the face.", "The surface stress is rough: in our test on one face of a metal, it went from 0.8 to 1.9 N/m with the mesh and the thickness.", "The moments are sizes, for each element's outermost atoms, however deep those lie. Each is within a sphere whose radius is about 0.4 of its atom's shortest bond, so a change in that bond at the face changes the value by that alone.", "The cut breaks 31.6 Fe–Fe (2.59 Å) and 31.6 Fe–Ge (2.59 Å) bonds per nm², for the two new faces together.", "The slab's two sides differ, so its energy and stress are their means, and any pair of numbers is in the order of the terminations.", "The slab is bare and stoichiometric. A learned potential (PET-OMat) chose its cut and starting positions, from which r²SCAN relaxed it, with its middle held. A reconstruction may have been missed, and no other thickness was tried.", "The remaining notes are on the crystal's structure and ground state.", "r²SCAN can give a metal moments that are too large, or that the real one lacks, and can choose the wrong order."], "caution": "The crystal's structure or ground state is in some doubt; see the notes after the results.", "values": {"mean_surface_energy_J_per_m2": 2.08, "work_function_eV": [4.0, 4.35], "mean_tensile_surface_stress_averaged_over_directions_N_per_m": 1.9, "outer_atoms_move_out_from_slab_middle_A": [{"Fe": -0.15}, {"Ge": 0.01, "Fe": -0.1}], "moment_within_spheres_of_topmost_atoms_μB": [{"Fe": 2.94}, {"Fe": 2.98}], "their_moment_within_spheres_in_the_crystal_μB": [{"Fe": 2.73}, {"Fe": 2.73}]}, "structure": {"cell": {"a": 3.663}, "sites": [["Fe", "3c", 0, 0.5, 0.5], ["Ge", "1a", 0, 0, 0]], "relaxed_in": "r²SCAN", "starting_structure": "a calculated one from the Materials Project", "slab": {"atoms": 16, "thickness_A": 10.4, "surface_cell": {"a": 3.66, "b": 5.18, "gamma": 90.0}}}, "ground_state": {"method": "r²SCAN", "program": "dft", "energy_above_hull_meV_per_atom": 0, "magnetic_order": "ferromagnetic"}, "notes_on_the_results": {"notes": ["Another cut of this face gives 2.06 J/m².", "The remaining notes are on the crystal's structure and ground state.", "Only estimates put some other structures of this formula higher, so one may still be lower. They rest partly on a stored DFT result in the DFT code's r²SCAN, and partly on a structure that a learned potential relaxed, and DFT didn't."]}, "run_times": {"this_property": ["The learned potential PET-OMat, first guess at the structure, which DFT may not use (4 atoms): 9 s on 4 vCPUs (Intel Xeon).", "The learned potential PET-OMat, screening and relaxations of candidate slabs, 3 runs (at most 96 atoms): from 24 s (1 face) to 58 s (8 faces) on 16 vCPUs, summing to 1.8 min.", "r²SCAN relaxation in a fixed cell, 4 runs (spin-polarised, cell with vacuum): from 1.8 min (20 atoms, 49 k-points, 4 steps) to 18 min (32 atoms, 35 k-points, 8 steps) on 16 vCPUs (AMD EPYC), summing to 31 min.", "r²SCAN single point, 5 runs (spin-polarised): from 71 s (12 atoms, 225 k-points, cell with vacuum) to 3.4 min (8 atoms, 2,288 k-points) on 16 vCPUs, summing to 11 min.", "r²SCAN single point, 3 runs (4 atoms, spin-polarised): from 60 s (4,050 k-points) to 3.0 min (3,751 k-points) on 4 vCPUs, summing to 6.5 min.", "Together these used 12 vCPU-hours.", "These runs were for 4 cuts of its faces together."]}}